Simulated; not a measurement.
{"formula": "RhPd5", "space_group": "P4/mmm", "property": "Bader charges", "method": {"name": "r²SCAN, with Bader's analysis of the density", "program": "our DFT code", "known_error": "In our tests on over 100 crystals, our DFT code's and VASP's mean charges of an element differed by 0.01 e in the median, and by about 0.3 e at most, in perchlorates, where our DFT code's match a calculation with all the electrons."}, "notes": ["A Bader charge is not an oxidation state: in a salt it's usually smaller, and in an alloy it also counts how the atoms share the space.", "Our own script averages the atoms' charges, and gives any maximum of the density on a bond between two like atoms of a non-metal or metalloid to those atoms.", "Electrons between the atoms, as in an electride, count as an atom's unless the density has a maximum there.", "The remaining notes are on the crystal's structure and ground state.", "r²SCAN can give a metal moments that are too large, or that the real one lacks, and can choose the wrong order."], "caution": "The crystal's structure or ground state is in some doubt; see the notes after the results.", "values": {"mean_charges_e": {"Rh": 0.11, "Pd": -0.02}, "mean_basin_volumes_Å3": {"Rh": 14.5, "Pd": 14.9}}, "structure": {"cell": {"a": 2.745, "c": 11.82}, "sites": [["Rh", "1a", 0, 0, 0], ["Pd", "1d", 0.5, 0.5, 0.5], ["Pd", "2g", 0, 0, 0.3323], ["Pd", "2h", 0.5, 0.5, 0.1628]], "relaxed_in": "r²SCAN", "starting_structure": "a calculated one from the Alexandria database"}, "ground_state": {"method": "r²SCAN", "program": "our DFT code", "energy_above_hull_meV_per_atom": 23, "magnetic_order": "ferromagnetic"}, "notes_on_the_results": {"notes": ["The remaining notes are on the crystal's structure and ground state.", "The ground state leaves out spin–orbit coupling, which is strong on Rh, and can change or remove the moments, and with them the order and any gap."]}, "run_times": {"this_property": ["Our DFT code, r²SCAN single point with Bader charges (6 atoms, 1,296 k-points, spin-polarised): 76 s on 4 vCPUs (AMD EPYC)."]}}